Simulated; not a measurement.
{"formula": "YNiSb", "space_group": "F-43m", "property": "the gap in a hybrid made for molecules, with unscreened exchange at long range", "method": {"name": "a long-range corrected hybrid, starting from the crystal as relaxed in r²SCAN", "program": "dft", "settings": {"hybrid": "LC-wPBE"}, "run_in": "LC-ωPBE", "as_run": ["The DFT code calculated the crystal as relaxed in r²SCAN, with no atom moved, in LC-ωPBE, which has no exact exchange at short range and 100% at long range, on PBE."], "in_general": "CAM-B3LYP (Yanai et al., 2004) and LC-ωPBE (Vydrov and Scuseria, 2006) lack a crystal's screening. Spin–orbit coupling and zero-point motion are left out. Allowing for those, in our tests CAM-B3LYP's gaps were 1 to 3 eV too wide in semiconductors and main-group oxides, and LC-ωPBE's 4 to 5, reaching 5 and 7 with partly filled d shells. CAM-B3LYP was within about 1 eV in alkali halides and alkaline-earth fluorides. The DFT code gives the levels and the moments. Our own scripts find the band edges, taking levels between the k-mesh's points from a like hybrid of shorter range."}, "notes": ["The DFT code calculated the crystal as relaxed in r²SCAN, with no atom moved, in LC-ωPBE, which has no exact exchange at short range and 100% at long range, on PBE."], "structure": {"cell": {"a": 6.33}, "sites": [["Y", "4a", 0, 0, 0], ["Ni", "4c", 0.25, 0.25, 0.25], ["Sb", "4b", 0.5, 0.5, 0.5]], "relaxed_in": "r²SCAN", "starting_structure": "a measured one from the Crystallography Open Database"}, "values": {"band_gap_by_LC-ωPBE_in_eV": 4.01}, "notes_on_the_results": {"notes": ["Band gap (LC-ωPBE): 4.01 eV, indirect, from Γ to X. The least direct gap is 5.06 eV, at Γ. r²SCAN's own gap is 0.40 eV, and its least direct gap is 1.30 eV."]}, "run_times": {"this_calculation": ["LC-ωPBE single point (3 atoms, 6×6×6 k-mesh): 6 s on 16 vCPUs (AMD EPYC).", "The DFT code, double-range-separated hybrid single point with band energies (3 atoms, 6×6×6 k-mesh, bands at 1 k-point): 11 s on 16 vCPUs (AMD EPYC).", "Together these used 4.5 vCPU-minutes."]}}